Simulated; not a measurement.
{"formula": "Sr3Co2O6", "space_group": "C2/c", "property": "band gap", "method": {"name": "HSE06, without phonons or spin–orbit coupling", "program": "dft", "known_error": "In our tests on 44 magnetic insulators of 3d metals, HSE06 missed the measured gap, mostly an edge of absorption, by 0.7 eV on average, and was usually too wide."}, "notes": ["Whether the gap is direct is judged in the zone of the magnetic cell, which is twice as large as the crystal's primitive cell and folds its bands.", "Excitations within a partly filled d shell can absorb light far below this gap.", "The remaining notes are on the crystal's structure and ground state.", "r²SCAN+U can choose the wrong magnetic order, or give one to a crystal that really has none.", "With a U, an order of the d orbitals can distort a crystal far more than it really does."], "structure": {"cell": {"a": 9.001, "b": 9.531, "c": 6.512, "beta": 95.2}, "sites": [["Sr", "4e", 0, 0.1171, 0.25], ["Sr", "8f", 0.1872, 0.4331, 0.3802], ["Co", "4c", 0.25, 0.25, 0], ["Co", "4e", 0, 0.7448, 0.25], ["O", "8f", 0.0609, 0.3431, 0.0254], ["O", "8f", 0.1255, 0.0937, 0.9061], ["O", "8f", 0.2225, 0.3124, 0.7173]], "relaxed_in": "r²SCAN+U (U = 2.3 eV on Co)", "starting_structure": "a calculated one from the Materials Project"}, "values": {"band_gap_eV": 2.76, "gap_type": "direct", "least_direct_gap_eV": 2.76, "sizes_of_the_largest_moments_within_atomic_spheres_μB": {"Co": 3.03, "O": 0.16}}, "ground_state": {"method": "r²SCAN+U", "program": "dft", "energy_above_hull_meV_per_atom": 0, "band_gap_eV": 1.6, "magnetic_order": "antiferromagnetic", "kind_of_order_is_decided_in_this_method": false}, "notes_on_the_results": {"notes": ["The remaining notes are on the crystal's structure and ground state.", "The crystal's relaxation began in space group R-3c with 22 atoms in the primitive cell, and didn't keep that symmetry."]}, "run_times": {"this_property": ["HSE06 single point with band energies (44 atoms, 18 k-points, bands at 2 k-points, spin-polarised): 2.1 min on 32 vCPUs (AMD EPYC)."]}}